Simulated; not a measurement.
{"title": "Selective deposition: binding and first reactions of Hf(NMe₂)₄ [tetrakis(dimethylamido)hafnium] on bare cubic TaN(100), distorted", "notation": "A star marks what is bound to the surface. NMe₂ is dimethylamido.", "series": [{"series": "Selective deposition: Hf(NMe₂)₄ [tetrakis(dimethylamido)hafnium] on each surface", "what_changes": "the surface"}, {"series": "Selective deposition: each precursor on bare cubic TaN(100), distorted", "what_changes": "the precursor"}], "method": {"slab": "The slab was cut from the bulk crystal, with 3 atomic layers. The lowest is held at the bulk's places. The best arrangements from annealing with the learned potential PET-MAD-S were at most 0.01 eV lower in DFT. For this record DFT relaxed all but the 32 held atoms of the slab's 96 (Ta₄₈N₄₈), in a periodic cell of 12.41 by 12.41 Å at 90° (1.54 nm²) that is 27.5 Å high.", "dft": "Plane-wave PAW DFT, with a cutoff of 510 eV (around which the plane waves fade out), a 3×3 mesh of k-points centred on Γ, Gaussian smearing of 0.2 eV and a dipole correction. Each gas is one molecule in a box, at the same cutoff. Structures were converged on r²SCAN+rVV10's own forces, to 0.03 eV/Å unless a doubt says otherwise, by our optimiser, in which a learned potential only chooses the next point. Each energy is then a single point with a search for lower electronic states, magnetic ones included. The values in optB88-vdW, rev-vdW-DF2 and RPBE are such single points on r²SCAN+rVV10's structures, and not those methods' own minima or saddles. RPBE has no dispersion term, so can put a state that dispersion binds, as it does a large adsorbed molecule, far too high.", "search_for_poses": "Poses of the whole molecule were proposed by the learned potential PET-MAD-S 1.6.0 and another learned potential, from 240 starts and by brief heating. DFT relaxed 5 of the lowest. The bound state is the lowest that stayed whole, of those and of the reactions' own starts, and a lower one may exist.", "search_for_reactions": "The sorts of reaction were chosen by rule, from the molecule's groups and the face's sites. Each was searched with the potential PET-MAD (PET-MAD-S 1.6, learned from r²SCAN without spin), with D3(BJ) added, from many docked starts at a few sites of each kind and from the lowest poses, by climbing from half-made bonds and by driving them. It would flatten this face, so its forces on the face's atoms were shifted to vanish at DFT's structure. DFT followed the likeliest paths of the likeliest sorts, going by their tops and by how firmly their products are held. A product is its own path's, and a lower one may lie at another site. A saddle has a negative curvature in DFT, and was followed down on both sides. No barrier was searched for between the gas, the bound state and a path's own start. A lower path, or another reaction altogether, may exist.", "warnings": "The optimiser's points go through the program's interface for dynamics, which can warn of a trajectory's energy whenever the search jumps to an unrelated structure. A real change of electronic state at a given structure shows against its single point, and is then listed as a doubt.", "states": "All of these are r²SCAN+rVV10's, unless a key names another method. An atom's number is its place in the cell, and a bonded neighbour is any atom within about 1.3 times the sum of the covalent radii, which at a saddle can be a mere contact. Energies count from the surface before the step, with any arriving gas far away. An imaginary wavenumber is from DFT's curvature along a direction that the optimiser's model gave, so its size is a lower limit. Atoms' moments are Hirshfeld's. Where a molecule has no bound empty level, its LUMO is a state of its box. A d band's centre is taken from 10 eV below the Fermi level to 5 eV above. The dipole is the whole cell's, and is positive where its positive end is on top. Lists of vibrations hold the other atoms still, and so can give a smaller imaginary one. Positions are those of the molecule and the atoms that hold it, with the vacuum along +z."}, "known_errors": ["This method's transition states missed our check against measurements: r²SCAN+rVV10 put 18 of 19, mostly of small molecules on silicon and metals, lower against the gas than experiments do, and was off by 0.38 eV on average (76% of their mean size, or 3.7 decades in a rate at 250 °C), and rev-vdW-DF2 by 0.30 eV (59%). A second check judged r²SCAN+rVV10's mean errors by pass marks that we fixed beforehand. Its measurements are mostly of small molecules, and its desorptions mostly of weakly bound ones, near 200 K. The 55 free-energy barriers to desorption from metals were 22% off, mostly too high, which passes, but is no better than guessing one value for all (rev-vdW-DF2 was 30% off, mostly too low, and misses). Without Au and Ag r²SCAN+rVV10's error is 32%, which would miss. The 31 on bare oxides and graphite were 18% off, which passes (rev-vdW-DF2 was 29% off, and misses). The 20 prefactors of desorption were 1.5 decades off, mostly too high, which only just passes, but is no better than guessing one value for all. The 16 free-energy barriers to a first reaction on metals were 26% off, mostly too low, which misses (rev-vdW-DF2 was 26% off, mostly too low, and misses). The 14 free-energy barriers to a layer's decomposition on metals were 51% off, mostly too high, which misses, and is no better than guessing one value for all (rev-vdW-DF2 was 50% off, and misses). The worst was four times too high, in a perfect layer that left its fragments no free site, and 3 more layers gave no value. The 10 chances that a precursor reacts at a collision were 4.2 decades off, too high in 8, which misses, and is no better than guessing one value for all (rev-vdW-DF2 was 4.0 decades off, too high in 8, and misses). About half of those references are our estimates from the dose that saturates a face, whereas the calculation is for its best site. The 12 chances that H₂ or CH₄ reacts at a collision with a metal were 1.6 decades off, too high in 12, which passes (rev-vdW-DF2 was 1.0 decades off, too high in 10, and passes). The 43 full layers' densities were 27% off, which misses. On metals the outcome was right for 42 of 43 molecules that react on heating, and 18 of 27 that leave whole, which misses. Another 5 of its slowest cases hadn't ended. No rate was checked for a precursor of Mo, Ru or Hf, on a native oxide, or for any precursor on a layer.", "In r²SCAN+rVV10, 39 bound states moved by 0.02 eV on average (1% of the binding), and by 0.2 eV at most. The tops of 34 fastest reactions moved by 0.11 eV (11% of the barrier): four were lower by 0.1 to 0.5 eV, and three were higher, the worst by 0.8 and 1.2 eV. Once a slower reaction's top fell by 0.5 eV, which made it the fastest. Both searches share their potentials and their rules for sites, so they can miss the same path.", "Outside the rates, energies are electronic ones, extrapolated to no smearing, with no zero-point, thermal or entropy terms and no spin–orbit coupling. They hold for this slab and coverage, and the slab's size wasn't varied for this case.", "The face is one ideal slab, without steps, defects or impurities other than any that its description names, and it carries one such molecule in each cell.", "These are calculated steps on ideal slabs, and no forecast of whether or where a film grows, even where the methods agree. A rule that we built on such steps called 22 of 50 published cases of selective deposition rightly (44%), where always saying “no selectivity” gets 25.", "The TaN(100) slab isn't in its lowest form. The values here count from the slab as it was prepared, unless they say otherwise. We didn't test whether a state has taken a lower form.", "Our TaN(100) has only three planes, which may be too few. "], "doubts": ["Real cubic TaN has vacancies. This perfect, thin slab distorts, which lifts one top N in four and lowers the energy by about 0.17 eV for each top Ta. That pattern is this cell's, not a measured one, and an adsorbate can change it.", "Some of these results are doubtful; see the notes after them."], "binding": {"value": {"quantity": "adsorption energy, which is negative where it binds. With its sign turned it's the barrier to desorption, if none lies in the way of adsorption", "eV": {"r²SCAN+rVV10": -4.35, "optB88-vdW": -3.75, "rev-vdW-DF2": -3.4, "RPBE": -0.31}, "agreement": "The slab's 3 methods with dispersion agree on the sign, and span 0.95 eV, or 22% of r²SCAN+rVV10's value. RPBE, without dispersion, has the same sign as r²SCAN+rVV10."}, "relaxed_poses_above_the_lowest_in_r²SCAN+rVV10_eV": "0.00, 0.08, 0.34, 0.54, 0.68. These are the relaxations' own energies, before any search for a lower magnetic state.", "held_by": "1 bond between its Hf and the face's N and 3 bonds between its N and the face's Ta", "shortest_distances_Å": {"its Hf to the face's N": 2.03, "its N to the face's Ta": 2.22}, "its_most_stretched_bond": "Hf–N, by 14%", "states": {"the surface alone": {"bonded_neighbours_Å": {"Ta70": "N54 2.12, N81 2.15, N82 2.19, N85 2.20, N86 2.38", "N81": "Ta70 2.15, Ta69 2.15, Ta65 2.15, Ta66 2.15, Ta38 2.69"}, "bader_charges_e": {"Ta70": 1.82, "N81": -1.67}, "moments_muB": {"cell": 0.12, "Ta70": -0.01, "N81": 0.0}, "work_function_eV": 3.34, "d_band_centres_from_the_fermi_level_eV": {"Ta70": -0.02}, "dipole_e_Å": 0.33}, "the free molecule": {"bonded_neighbours_Å": {"Hf97": "N126 2.03, N99 2.03, N108 2.03, N117 2.04", "N126": "C127 1.44, C125 1.45, Hf97 2.03"}, "bader_charges_e": {"Hf97": 2.4, "N126": -1.27}, "homo_lumo_gap_eV": {"r²SCAN+rVV10": 4.44}}, "the bound molecule": {"bonded_neighbours_Å": {"Ta70": "N82 2.20, N126 2.22, N85 2.31, N81 2.33, N54 2.37, N86 2.44", "N81": "Ta69 1.90, Ta70 2.33, Ta65 2.34, Hf97 2.03", "Hf97": "N81 2.03, N117 2.09, N108 2.19, N99 2.30, N126 2.33", "N126": "C127 1.47, C125 1.47, Ta70 2.22, Hf97 2.33"}, "bader_charges_e": {"Ta70": 1.79, "N81": -1.57, "Hf97": 2.31, "N126": -1.25, "sum over the atoms from the gas": -0.27}, "moments_muB": {"cell": 0.13, "Ta70": 0.0, "N81": 0.0, "Hf97": 0.0, "N126": 0.0}, "work_function_eV": 2.84, "dipole_e_Å": 0.7}}, "vibrations": {"method": "r²SCAN+rVV10, harmonic, with imaginary wavenumbers written as negative", "moving_atoms": "C8H24HfN5", "zero_point_energy_less_the_reactants_eV": 0.14, "wavenumbers_per_cm": [3164, 3105, 3100, 3096, 3073, 3048, 3048, 3042, 3010, 3008, 3003, 3001, 2995, 2990, 2950, 2948, 2945, 2932, 2931, 2914, 2907, 2889, 2889, 2854, 1518, 1510, 1501, 1492, 1492, 1491, 1485, 1483, 1476, 1475, 1468, 1466, 1465, 1463, 1455, 1454, 1451, 1433, 1431, 1430, 1419, 1406, 1402, 1390, 1265, 1231, 1225, 1225, 1158, 1154, 1152, 1148, 1139, 1111, 1106, 1105, 1098, 1096, 1095, 1077, 1076, 1043, 1041, 1037, 964, 924, 914, 913, 880, 525, 512, 509, 503, 459, 452, 445, 427, 354, 350, 346, 338, 330, 323, 289, 280, 272, 269, 267, 264, 253, 242, 237, 226, 215, 201, 195, 186, 183, 157, 145, 130, 123, 108, 104, 100, 92, 69, 64, 49, 44]}, "positions_Å": "N54 7.64 7.86 8.19; Ta65 4.85 4.85 10.51; Ta66 4.62 7.79 10.36; Ta69 7.79 4.66 10.24; Ta70 7.54 7.60 10.54; N81 6.80 5.64 11.54; N82 6.23 9.37 10.48; N85 9.37 6.20 10.32; N86 9.27 9.32 10.35; Hf97 5.76 6.65 12.95; C98 3.24 4.51 13.23; N99 4.60 4.68 12.72; C100 5.39 3.60 13.35; H101 2.90 3.47 13.12; H102 3.18 4.78 14.30; H103 2.53 5.14 12.69; H104 5.29 3.65 14.44; H105 6.44 3.67 13.07; H106 5.02 2.61 13.03; C107 4.54 9.46 13.10; N108 4.19 8.13 12.59; C109 2.81 7.88 13.02; H110 4.37 9.55 14.18; H111 5.58 9.71 12.90; H112 3.91 10.24 12.62; H113 2.43 6.96 12.58; H114 2.16 8.72 12.72; H115 2.73 7.80 14.11; C116 6.78 5.64 15.70; N117 5.85 6.54 15.04; C118 5.07 7.24 16.02; H119 7.37 5.07 14.98; H120 6.25 4.91 16.34; H121 7.48 6.19 16.35; H122 4.35 7.91 15.54; H123 4.50 6.55 16.66; H124 5.69 7.86 16.69; C125 8.84 6.96 13.33; N126 7.77 7.79 12.74; C127 7.99 9.13 13.29; H128 8.81 7.03 14.42; H129 8.74 5.92 13.03; H130 9.83 7.31 13.00; H131 7.73 9.16 14.36; H132 7.39 9.89 12.77; H133 9.04 9.44 13.19"}, "notes_on_the_binding": ["In optB88-vdW the atoms' moments differ much from r²SCAN+rVV10's in the surface alone and the bound molecule.", "In rev-vdW-DF2 the atoms' moments differ much from r²SCAN+rVV10's in the surface alone and the bound molecule.", "In RPBE the atoms' moments differ much from r²SCAN+rVV10's in the surface alone and the bound molecule."], "reactions": [{"sort": "scission of one of its C–H bonds on the face's metal atoms", "equation": "Hf(NMe₂)₄ → C₈H₂₃HfN₄* + H*, by C–H scission, on the face's metal atoms", "outcome": "All the structures that it had calculated, on any proposed path, were then linked to their near neighbours. The top that is given is the highest structure on the lowest such chain from the whole molecule to a product of this sort, perhaps at another site. That product lies at about -5.0 eV in r²SCAN+rVV10, but the products that are given are the first search's. Any doubts or notes on a saddle or a path are the first search's. The product has a lower form, which a learned potential found and DFT relaxed, and the way to it wasn't calculated. The reaction energy is that form's.", "doubts": ["Its top is the highest structure on the lowest way through all that DFT's search calculated, and may be no true saddle.", "Some of these results are doubtful; see the notes after them."], "values": [{"quantity": "barrier, from the bound molecule to the approximate top", "eV": {"r²SCAN+rVV10": 0.57, "optB88-vdW": 0.54, "rev-vdW-DF2": 0.42, "RPBE": 0.78}, "agreement": "The slab's 3 methods with dispersion span 0.15 eV, or 26% of r²SCAN+rVV10's value."}, {"quantity": "energy of the approximate top, from the reactants apart", "eV": {"r²SCAN+rVV10": -3.78, "optB88-vdW": -3.21, "rev-vdW-DF2": -2.98, "RPBE": 0.46}, "agreement": "The slab's 3 methods with dispersion agree on the sign, and span 0.80 eV, or 21% of r²SCAN+rVV10's value. RPBE, without dispersion, has the opposite sign to r²SCAN+rVV10."}, {"quantity": "reaction energy with all the products on the surface, from the reactants apart", "eV": {"r²SCAN+rVV10": -4.74, "optB88-vdW": -4.1, "rev-vdW-DF2": -3.88, "RPBE": -0.3}, "agreement": "The slab's 3 methods with dispersion agree on the sign, and span 0.86 eV, or 18% of r²SCAN+rVV10's value. RPBE, without dispersion, has the same sign as r²SCAN+rVV10."}], "notes": ["In optB88-vdW the atoms' moments differ much from r²SCAN+rVV10's in the surface before the step, the path's start, the saddle, the path's end, the approximate top and the settled product.", "In rev-vdW-DF2 the atoms' moments differ much from r²SCAN+rVV10's in the surface before the step, the path's start, the saddle, the path's end, the approximate top and the settled product.", "In RPBE the atoms' moments differ much from r²SCAN+rVV10's in the surface before the step, the path's start, the saddle, the path's end, the approximate top and the settled product."], "states": [{"state": "the approximate top", "lengths_Å": {"C107–H111": 1.41, "H111–Ta77": 2.28, "C107–Ta65": 3.16}, "bonded_neighbours_Å": {"Ta65": "N84 2.19, N96 2.20, N108 2.21, N93 2.22, N81 2.28, N49 2.31", "Ta77": "N93 2.20, N89 2.22, N96 2.22, N92 2.35, N61 2.39", "C107": "H110 1.09, H112 1.09, N108 1.45, Hf97 2.37", "H111": "Hf97 1.99"}, "bader_charges_e": {"Ta65": 2.03, "Ta77": 1.61, "C107": 0.1, "H111": -0.22}, "moments_muB": {"cell": 0.7, "Ta65": 0.0, "Ta77": 0.0, "C107": 0.0, "H111": 0.0}, "work_function_eV": 2.93, "dipole_e_Å": 0.59}, {"state": "the settled product", "bonded_neighbours_Å": {"Ta65": "N108 2.15, N84 2.17, N96 2.23, N93 2.23, N81 2.28, N49 2.30", "Ta77": "H111 1.85, N93 2.21, N89 2.21, N96 2.27, N92 2.30, N61 2.30", "C107": "H112 1.09, H110 1.10, N108 1.46, Hf97 2.22", "H111": "Ta77 1.85, Hf97 2.08"}, "bader_charges_e": {"Ta65": 2.11, "Ta77": 1.87, "C107": -0.03, "H111": -0.54}, "moments_muB": {"cell": -0.02, "Ta65": 0.0, "Ta77": 0.0, "C107": 0.0, "H111": 0.0}, "work_function_eV": 3.04, "dipole_e_Å": 0.49}], "vibrations_at_its_top": {"method": "r²SCAN+rVV10, harmonic, with imaginary wavenumbers written as negative", "moving_atoms": "C8H24HfN5", "zero_point_energy_less_the_reactants_eV": 0.04, "wavenumbers_per_cm": [3217, 3179, 3103, 3094, 3089, 3047, 3027, 3025, 3021, 3015, 3010, 3002, 2991, 2981, 2961, 2954, 2939, 2938, 2925, 2916, 2908, 2875, 2821, 1628, 1521, 1510, 1496, 1491, 1490, 1483, 1480, 1475, 1470, 1467, 1464, 1460, 1456, 1453, 1451, 1450, 1436, 1428, 1421, 1419, 1404, 1397, 1268, 1224, 1216, 1210, 1195, 1158, 1156, 1151, 1148, 1146, 1127, 1107, 1098, 1097, 1093, 1092, 1091, 1075, 1067, 1028, 1022, 953, 921, 920, 913, 756, 593, 550, 538, 530, 514, 509, 484, 478, 459, 446, 377, 369, 358, 355, 342, 336, 301, 294, 290, 289, 286, 281, 268, 262, 227, 222, 205, 198, 187, 183, 169, 146, 133, 126, 110, 102, 95, 86, 67, 62, 43, -1105]}, "positions_Å": {"the approximate top": "N49 4.62 4.87 8.06; N61 1.51 4.59 8.06; Ta65 4.62 4.57 10.34; Ta66 4.66 7.85 10.32; Ta77 1.61 4.79 10.43; Ta78 1.49 7.70 10.38; N81 6.24 6.18 10.33; N84 6.19 3.04 10.36; N89 -0.13 6.17 10.36; N92 -0.02 3.10 10.36; N93 3.22 6.27 10.61; N96 3.02 3.07 10.49; Hf97 3.11 6.25 12.85; C98 6.07 7.42 13.09; N99 4.77 7.87 12.56; C100 4.58 9.20 13.15; H101 6.85 8.15 12.83; H102 6.06 7.36 14.18; H103 6.34 6.46 12.68; H104 4.47 9.16 14.24; H105 3.70 9.70 12.74; H106 5.46 9.83 12.93; C107 3.49 3.94 13.22; N108 4.63 4.54 12.55; C109 5.86 4.14 13.23; H110 3.60 3.94 14.31; H111 2.34 4.43 12.56; H112 3.24 2.93 12.87; H113 6.74 4.57 12.74; H114 5.98 3.05 13.20; H115 5.86 4.47 14.27; C116 3.71 7.08 15.96; N117 3.00 6.39 14.92; C118 1.98 5.55 15.51; H119 4.53 7.68 15.55; H120 4.15 6.38 16.68; H121 3.06 7.76 16.53; H122 1.38 5.03 14.75; H123 2.41 4.77 16.16; H124 1.27 6.13 16.13; C125 1.29 9.04 13.21; N126 1.31 7.71 12.59; C127 0.13 7.04 13.17; H128 1.61 8.98 14.26; H129 1.95 9.74 12.69; H130 0.28 9.46 13.18; H131 0.15 7.13 14.26; H132 -0.80 7.53 12.83; H133 0.08 5.99 12.89", "the settled product": "N49 4.69 4.85 8.07; N61 1.54 4.46 8.06; Ta65 4.66 4.58 10.35; Ta66 4.69 7.84 10.32; Ta77 1.63 4.75 10.34; Ta78 1.54 7.71 10.35; N81 6.27 6.19 10.35; N84 6.27 3.12 10.39; N89 -0.04 6.19 10.37; N92 -0.01 3.15 10.39; N93 3.22 6.26 10.60; N96 3.08 3.01 10.36; Hf97 3.14 6.20 12.89; C98 6.11 7.42 13.08; N99 4.81 7.86 12.54; C100 4.62 9.20 13.12; H101 6.91 8.13 12.78; H102 6.10 7.41 14.17; H103 6.37 6.44 12.72; H104 3.86 9.76 12.59; H105 5.56 9.77 13.05; H106 4.34 9.16 14.17; C107 3.62 4.06 13.28; N108 4.75 4.55 12.50; C109 6.01 4.18 13.15; H110 3.90 3.87 14.32; H111 1.58 5.02 12.16; H112 3.11 3.20 12.85; H113 6.89 4.61 12.64; H114 6.14 3.09 13.15; H115 6.03 4.54 14.18; C116 3.90 7.24 16.00; N117 3.23 6.63 14.89; C118 2.10 5.83 15.35; H119 3.24 7.94 16.55; H120 4.77 7.81 15.67; H121 4.24 6.50 16.73; H122 1.58 5.34 14.51; H123 2.41 5.01 16.01; H124 1.35 6.44 15.88; C125 1.39 9.00 13.18; N126 1.31 7.66 12.56; C127 0.04 7.13 13.07; H128 1.67 8.92 14.24; H129 2.12 9.63 12.68; H130 0.42 9.51 13.12; H131 -0.01 7.24 14.16; H132 -0.82 7.70 12.67; H133 -0.09 6.08 12.82"}, "notes_on_the_results": {"doubts": ["The single point of the saddle has a force of 0.18 eV/Å, where the run that made its structure had 0.03. That run had no spin, and the single point has moments.", "The single point of the path's end has a force of 0.18 eV/Å, where the run that made its structure had 0.02. That run had no spin, and the single point has moments.", "The program warned of the electronic state or energy of the approximate top (changed order, unconfirmed state)."]}}, {"sort": "scission of its Hf–NMe₂ bond", "equation": "Hf(NMe₂)₄ → Hf(NMe₂)₃* + NMe₂*", "reacting_bonds": {"where_the_path's_search_began": "with the molecule's Hf brought to an N atom bonded to five Ta, and its N to a Ta atom bonded to five N", "bonds_to_break": ["Hf97–N99"], "pairs_that_the_search_drew_together": ["Hf97–N81", "N99–Ta65"]}, "outcome": "One saddle was found on the path.", "doubts": ["Some of these results are doubtful; see the notes after them."], "values": [{"quantity": "barrier, from the bound molecule to the highest saddle", "eV": {"r²SCAN+rVV10": 1.02, "optB88-vdW": 0.9, "rev-vdW-DF2": 0.91, "RPBE": 0.8}, "agreement": "The slab's 3 methods with dispersion span 0.12 eV, or 12% of r²SCAN+rVV10's value."}, {"quantity": "energy of the highest saddle, from the reactants apart", "eV": {"r²SCAN+rVV10": -3.33, "optB88-vdW": -2.84, "rev-vdW-DF2": -2.49, "RPBE": 0.49}, "agreement": "The slab's 3 methods with dispersion agree on the sign, and span 0.84 eV, or 25% of r²SCAN+rVV10's value. RPBE, without dispersion, has the opposite sign to r²SCAN+rVV10."}, {"quantity": "reaction energy with all the products on the surface, from the reactants apart", "eV": {"r²SCAN+rVV10": -4.38, "optB88-vdW": -3.87, "rev-vdW-DF2": -3.52, "RPBE": -0.67}, "agreement": "The slab's 3 methods with dispersion agree on the sign, and span 0.86 eV, or 20% of r²SCAN+rVV10's value. RPBE, without dispersion, has the same sign as r²SCAN+rVV10."}], "notes": ["In optB88-vdW the atoms' moments differ much from r²SCAN+rVV10's in the surface before the step, the path's start, the saddle and the path's end.", "In rev-vdW-DF2 the atoms' moments differ much from r²SCAN+rVV10's in the surface before the step, the path's start, the saddle and the path's end.", "In RPBE the atoms' moments differ much from r²SCAN+rVV10's in the surface before the step, the path's start, the saddle and the path's end."], "states": [{"state": "the saddle", "is": "a saddle", "energy_eV": -3.33, "lengths_Å": {"Hf97–N99": 3.63, "Hf97–N81": 1.98, "N99–Ta65": 2.2}, "imaginary_wavenumber_per_cm": 116, "bonded_neighbours_Å": {"Ta65": "N99 2.20, N84 2.25, N93 2.32, N81 2.38, N49 2.42, N96 2.43", "N81": "Ta69 1.91, Ta65 2.38, Ta70 2.50, Hf97 1.98", "Hf97": "N81 1.98, N117 2.08, N126 2.18, N108 2.18", "N99": "C100 1.46, C98 1.46, Ta65 2.20"}, "bader_charges_e": {"Ta65": 1.72, "N81": -1.57, "Hf97": 2.21, "N99": -1.21, "sum over the atoms from the gas": -0.32}, "moments_muB": {"cell": -0.07, "Ta65": 0.01, "N81": 0.0, "Hf97": 0.0, "N99": 0.0}, "work_function_eV": 2.72, "dipole_e_Å": 0.78, "other_bonds_since_the_reactants": "Ta66–N108 and Ta70–N126 formed, and Ta38–N81 and Ta66–N81 parted"}, {"state": "the path's end", "is": "a minimum", "energy_eV": -4.38, "lengths_Å": {"Hf97–N99": 5.33, "Hf97–N81": 2.01, "N99–Ta65": 3.78}, "bonded_neighbours_Å": {"Ta65": "N81 2.03, N93 2.25, N49 2.30, N84 2.33, N96 2.38", "N81": "Ta69 2.00, Ta65 2.03, Hf97 2.01", "Hf97": "N81 2.01, N117 2.08, N126 2.18, N108 2.20", "N99": "C98 1.45, C100 1.45, Ta68 2.00"}, "bader_charges_e": {"Ta65": 1.66, "N81": -1.57, "Hf97": 2.18, "N99": -1.21, "sum over the atoms from the gas": -0.29}, "moments_muB": {"cell": 1.03, "Ta65": 0.01, "N81": 0.0, "Hf97": 0.0, "N99": 0.0}, "work_function_eV": 2.88, "dipole_e_Å": 0.66, "other_bonds_since_the_reactants": "Ta66–N108, Ta68–N99 and Ta70–N126 formed, and Ta38–N81, Ta66–N81 and Ta70–N81 parted"}], "notes_on_the_results": {"doubts": ["The single point of the path's start has a force of 0.12 eV/Å, where the run that made its structure had 0.02. That run had no spin, and the single point has moments.", "The single point of the saddle has a force of 0.13 eV/Å, where the run that made its structure had 0.03. That run had no spin, and the single point has moments.", "The single point of the path's end has a force of 0.10 eV/Å, where the run that made its structure had 0.03. That run had no spin, and the single point has moments."]}}], "other_sorts_that_were_searched": [{"sort": "scission of one of its C–H bonds at the face's N", "equation": "Hf(NMe₂)₄ → C₈H₂₃HfN₄* + H*, by C–H scission, with the H going to the face's N", "outcome": "DFT followed it, but its top, its product or its rate was unsound, so its values are left out. As calculated it wasn't clearly faster than those that are given, though it might be."}], "rates": {"about": "Rates are by transition-state theory, from each named method's energies on r²SCAN+rVV10's structures, with a value for each temperature. The spread is the range of the methods' logarithms. rev-vdW-DF2 and optB88-vdW are close kin, so their agreement shows little. Gases are ideal, with their translation, rigid rotation, symmetry number and spin. Calculated vibrations are r²SCAN+rVV10's harmonic ones, of the whole molecule and of the surface's light atoms that it engages. A small imaginary one counts as real, and any under 50 cm⁻¹ is raised to that. Estimated vibrations come from a rule of ours, which turns a gas's rigid motions into soft vibrations and is fitted to calculated ones, so their prefactors are only typical ones. On 919 calculated states, most of them outside that fit, it misses the free energy's thermal part by 12% on average (about 13-fold in a rate at 280 °C), and by far more with bulky ligands, so it's shifted to match a like calculated state where there is one. Every site is taken to cover 0.2 nm², to match the calculated one, to ignore its neighbours and to trap each molecule that strikes it while it's empty. Desorption follows from that by detailed balance. “At once” marks a constant over kT/h, about 10¹³ s⁻¹, where this theory fails and no spread is given. A reaction's rate is how fast an unreacted site is converted for good, if that were its only reaction. A product can fall back until its by-product leaves, or until a further step uses it up, which is assumed to take a second. Only the time that a site spends unreacted is counted, so a rate can exceed that step's. An H atom that splits off an arriving molecule on a metal is assumed not to return. The rate includes the wait for a molecule, so it can't exceed the collisions, and methods that all reach that limit may still differ on the barrier. Tunnelling, other conformers and a weakly bound molecule's free gliding are left out, so the spread isn't the whole error. These are single steps on an ideal face, and not rates of growth.", "celsius": [150, 250, 350, 450], "gas_pressure_Pa": 10, "log10_collisions_with_a_site_per_second": [4.1, 4.1, 4.0, 4.0], "the_whole_molecule": {"vibrations": "calculated", "entropy_of_adsorption_J_per_mol_K_at_250_C_and_1_bar": -305, "desorption": {"log10_prefactor_per_second_at_250_C": 23.8, "arrhenius_activation_energy_eV_at_250_C": {"r²SCAN+rVV10": 4.23, "rev-vdW-DF2": 3.28, "optB88-vdW": 3.63}, "log10_rate_constant_per_second": {"r²SCAN+rVV10": [-26.6, -16.9, -10.4, -5.7], "rev-vdW-DF2": [-15.3, -7.8, -2.7, 0.9], "optB88-vdW": [-19.4, -11.1, -5.5, -1.5], "spread": [11.3, 9.1, 7.7, 6.6]}}, "log10_share_of_sites_taken_if_it_did_not_react": {"r²SCAN+rVV10": [0.0, 0.0, 0.0, 0.0], "rev-vdW-DF2": [0.0, 0.0, 0.0, 0.0], "optB88-vdW": [0.0, 0.0, 0.0, 0.0], "spread": [0.0, 0.0, 0.0, 0.0]}}, "reactions": [{"equation": "Hf(NMe₂)₄ → C₈H₂₃HfN₄* + H*, by C–H scission, on the face's metal atoms", "note": "An approximate top stands in for its transition state, so its rate is rough. By r²SCAN+rVV10 at 250 °C its H could return within a second, so its rate holds only if that H is carried off.", "vibrations": "calculated", "over_its_transition_state_from_the_bound_molecule": {"log10_prefactor_per_second_at_250_C": 11.7, "arrhenius_activation_energy_eV_at_250_C": {"r²SCAN+rVV10": 0.45, "rev-vdW-DF2": 0.3, "optB88-vdW": 0.42}, "log10_rate_constant_per_second": {"r²SCAN+rVV10": [6.3, 7.3, 8.0, 8.5], "rev-vdW-DF2": [8.0, 8.7, 9.2, 9.6], "optB88-vdW": [6.6, 7.6, 8.2, 8.7], "spread": [1.7, 1.4, 1.2, 1.1]}}, "log10_reverse_rate_constant_per_second": {"r²SCAN+rVV10": [2.3, 4.5, 6.0, 7.1], "rev-vdW-DF2": [3.1, 5.1, 6.5, 7.5], "optB88-vdW": [3.2, 5.3, 6.6, 7.6], "spread": [0.9, 0.8, 0.6, 0.5]}, "log10_chance_that_a_colliding_molecule_reacts_before_it_leaves": {"r²SCAN+rVV10": [0.0, 0.0, 0.0, 0.0], "rev-vdW-DF2": [0.0, 0.0, 0.0, 0.0], "optB88-vdW": [0.0, 0.0, 0.0, 0.0], "spread": [0.0, 0.0, 0.0, 0.0]}, "log10_rate_per_site_per_second_if_it_were_the_only_reaction": {"r²SCAN+rVV10": [4.1, 4.1, 4.0, 4.0], "rev-vdW-DF2": [4.1, 4.1, 4.0, 4.0], "optB88-vdW": [4.1, 4.1, 4.0, 4.0], "spread": [0.0, 0.0, 0.0, 0.0]}}, {"equation": "Hf(NMe₂)₄ → Hf(NMe₂)₃* + NMe₂*", "note": "By r²SCAN+rVV10 at 150 °C its product mostly falls back, so its rate rests on the assumed further step, and would be higher if that is quicker.", "vibrations": "calculated and estimated", "over_its_transition_state_from_the_bound_molecule": {"log10_prefactor_per_second_at_250_C": 13.1, "log10_rate_constant_per_second": {"r²SCAN+rVV10": [1.2, 3.4, 5.0, 6.1], "rev-vdW-DF2": [2.4, 4.4, 5.8, 6.8], "optB88-vdW": [2.5, 4.5, 5.9, 6.9], "spread": [1.3, 1.1, 0.9, 0.8]}}, "log10_rate_per_site_per_second_if_it_were_the_only_reaction": {"r²SCAN+rVV10": [-0.9, -1.2, -1.3, -1.4], "rev-vdW-DF2": [0.1, -0.4, -0.7, -0.9], "optB88-vdW": [0.1, -0.3, -0.6, -0.8], "spread": [1.0, 0.9, 0.7, 0.6]}}]}, "notes_on_the_results": {"doubts": ["The face has rearranged under the bound molecule, in that 2 of its Ta–N bonds parted. The binding includes that, and no barrier to it was searched for.", "The single point of the bound molecule has a force of 0.12 eV/Å, where the run that made its structure had 0.02. That run had no spin, and the single point has moments."]}, "run_times": ["placing of the adsorbate's starts, by geometry alone: 9 s on 4 vCPUs (AMD EPYC).", "relaxations with a learned potential, and not DFT, 2 runs (133 atoms): 6 to 64 s each on one shared H100.", "anneals by molecular dynamics, and relaxations with a learned potential, and not DFT, 4 runs (133 atoms): 36 to 113 s each on one shared H100.", "search for poses with the learned potential PET-MAD-S 1.6.0 and D3 (133 atoms): 1,666 s on 16 vCPUs (AMD EPYC).", "r²SCAN+rVV10 relaxation, with the learned potential PET-MAD choosing the steps, 8 runs (96 to 133 atoms): 373 to 5,547 s each on 16 vCPUs (AMD EPYC, Intel Xeon).", "r²SCAN+rVV10 single point, with a search for lower electronic states, 13 runs (96 to 133 atoms): 2,028 to 9,264 s each on 32 vCPUs (AMD EPYC, Intel Xeon).", "r²SCAN+rVV10 relaxation of a molecule in the DFT code, with the learned potential PET-MAD choosing the steps (37 atoms): 169 s on 16 vCPUs (AMD EPYC).", "r²SCAN+rVV10 single point of a molecule in the DFT code, with a search for lower electronic states (37 atoms): 47 s on 16 vCPUs (AMD EPYC).", "search for the step's paths with the learned potential PET-MAD and D3(BJ), 3 runs (133 atoms): 4,364 to 7,576 s each on 16 vCPUs (AMD EPYC).", "r²SCAN+rVV10 search for saddles and their ends in the DFT code, with the learned potential PET-MAD choosing the steps, 3 runs (133 atoms): 4,308 to 11,208 s each on 32 vCPUs (AMD EPYC, Intel Xeon).", "r²SCAN+rVV10 single point, with a search for lower electronic states (133 atoms): 3,217 s on 60 vCPUs (AMD EPYC).", "rev-vdW-DF2 single point of a molecule in the DFT code, with a search for lower electronic states (37 atoms): 23 s on 16 vCPUs (AMD EPYC).", "optB88-vdW single point of a molecule in the DFT code, with a search for lower electronic states (37 atoms): 24 s on 16 vCPUs (AMD EPYC).", "RPBE single point of a molecule in the DFT code, with a search for lower electronic states (37 atoms): 21 s on 16 vCPUs (AMD EPYC).", "rev-vdW-DF2 single point, with a search for lower electronic states, 3 runs (96 to 133 atoms): 339 to 1,579 s each on 32 vCPUs (AMD EPYC, Intel Xeon).", "optB88-vdW single point, with a search for lower electronic states, 3 runs (96 to 133 atoms): 631 to 1,347 s each on 32 vCPUs (Intel Xeon).", "RPBE single point, with a search for lower electronic states, 3 runs (96 to 133 atoms): 759 to 1,367 s each on 32 vCPUs (AMD EPYC, Intel Xeon).", "rev-vdW-DF2 single points on 3 structures in the DFT code, with a search for lower electronic states, 3 runs (133 atoms): 2,823 to 3,636 s each on 32 vCPUs (Intel Xeon).", "optB88-vdW single points on 3 structures in the DFT code, with a search for lower electronic states, 3 runs (133 atoms): 1,507 to 3,066 s each on 32 vCPUs (AMD EPYC, Intel Xeon).", "RPBE single points on 3 structures in the DFT code, with a search for lower electronic states, 3 runs (133 atoms): 1,834 to 4,214 s each on 32 vCPUs (AMD EPYC).", "r²SCAN+rVV10 force constants by finite differences in the DFT code, 56 runs (37 to 133 atoms): 1,244 to 11,157 s each on 16 vCPUs (AMD EPYC, Intel Xeon).", "r²SCAN+rVV10 force constants by finite differences in the DFT code, 13 runs (133 atoms): 4,594 to 7,846 s each on 32 vCPUs (AMD EPYC, Intel Xeon)."]}